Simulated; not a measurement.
{"formula": "Ca8In3", "space_group": "P-1", "property": "electric field gradients and quadrupole couplings", "method": {"name": "r²SCAN", "program": "our DFT code", "known_error": "These runs use our DFT code's usual PAW data, as the ground state did."}, "notes": ["The gradients are for atoms at rest. Vzz is the tensor's principal value of largest size. A coupling is the size of eQVzz/h, for the isotope's tabulated quadrupole moment Q (Stone, IAEA, INDC(NDS)-0833, 2021). A site's number counts its element's sites in the structure's order.", "Spin–orbit coupling is left out, which can move the gradients at and beside In. In our tests it moved some heavy elements' by next to nothing, and Bi's in Bi₂Se₃ by over half.", "The gradients are those of the magnetic state, whose order, uneven filling of the orbitals or slight distortion can give a site a gradient or an asymmetry that the structure's symmetry forbids. Where it makes a site's atoms differ, the largest is given. An NQR line leaves out the hyperfine field of that order, which would split it.", "The remaining notes are on the crystal's structure and ground state.", "r²SCAN can give a metal moments that are too large, or that the real one lacks, and can choose the wrong order."], "caution": "Some of these results are doubtful; see the notes after them.", "structure": {"cell": {"a": 9.583, "b": 9.661, "c": 9.727, "alpha": 69.79, "beta": 79.03, "gamma": 60.31}, "sites": [["Ca", "2i", 0.0208, 0.0994, 0.6479], ["Ca", "2i", 0.0454, 0.6219, 0.1103], ["Ca", "2i", 0.1215, 0.652, 0.7004], ["Ca", "2i", 0.2964, 0.0018, 0.1115], ["Ca", "2i", 0.3309, 0.2023, 0.3504], ["Ca", "2i", 0.3329, 0.2083, 0.7039], ["Ca", "2i", 0.3477, 0.731, 0.893], ["Ca", "2i", 0.4004, 0.5615, 0.3287], ["In", "1a", 0, 0, 0], ["In", "1g", 0, 0.5, 0.5], ["In", "2i", 0.3365, 0.34, 0.9736], ["In", "2i", 0.336, 0.8376, 0.5]], "relaxed_in": "r²SCAN", "starting_structure": "a calculated one from the Materials Project"}, "values": {"sites": {"Ca1": {"Vzz_1e21_V_per_m2": -1.17, "asymmetry": 0.48, "isotope": "43Ca", "quadrupole_coupling_size_MHz": 1.15, "highest_NQR_line_MHz": 0.241}, "Ca2": {"Vzz_1e21_V_per_m2": -1.07, "asymmetry": 0.63, "isotope": "43Ca", "quadrupole_coupling_size_MHz": 1.05, "highest_NQR_line_MHz": 0.216}, "Ca3": {"Vzz_1e21_V_per_m2": 1.88, "asymmetry": 0.56, "isotope": "43Ca", "quadrupole_coupling_size_MHz": 1.85, "highest_NQR_line_MHz": 0.384}, "Ca4": {"Vzz_1e21_V_per_m2": -1.06, "asymmetry": 0.72, "isotope": "43Ca", "quadrupole_coupling_size_MHz": 1.05, "highest_NQR_line_MHz": 0.212}, "Ca5": {"Vzz_1e21_V_per_m2": -1.05, "asymmetry": 0.58, "isotope": "43Ca", "quadrupole_coupling_size_MHz": 1.04, "highest_NQR_line_MHz": 0.214}, "Ca6": {"Vzz_1e21_V_per_m2": 1.79, "asymmetry": 0.96, "isotope": "43Ca", "quadrupole_coupling_size_MHz": 1.77, "highest_NQR_line_MHz": 0.342}, "Ca7": {"Vzz_1e21_V_per_m2": -1.12, "asymmetry": 0.5, "isotope": "43Ca", "quadrupole_coupling_size_MHz": 1.1, "highest_NQR_line_MHz": 0.23}, "Ca8": {"Vzz_1e21_V_per_m2": 1.16, "asymmetry": 0.8, "isotope": "43Ca", "quadrupole_coupling_size_MHz": 1.14, "highest_NQR_line_MHz": 0.228}, "In1": {"Vzz_1e21_V_per_m2": 1.21, "asymmetry": 0.08, "Vzz_axis": "at 20° to its shortest bond (to Ca)", "isotope": "115In", "quadrupole_coupling_size_MHz": 22.6, "highest_NQR_line_MHz": 3.77}, "In2": {"Vzz_1e21_V_per_m2": 7.29, "asymmetry": 0.29, "Vzz_axis": "at 71° to its shortest bond (to Ca)", "isotope": "115In", "quadrupole_coupling_size_MHz": 136, "highest_NQR_line_MHz": 22.5}, "In3": {"Vzz_1e21_V_per_m2": 2.43, "asymmetry": 0.26, "Vzz_axis": "at 60° to its shortest bond (to Ca)", "isotope": "115In", "quadrupole_coupling_size_MHz": 45.3, "highest_NQR_line_MHz": 7.5}, "In4": {"Vzz_1e21_V_per_m2": -6.07, "asymmetry": 0.25, "Vzz_axis": "at 50° to its shortest bond (to Ca)", "isotope": "115In", "quadrupole_coupling_size_MHz": 113, "highest_NQR_line_MHz": 18.8}}}, "ground_state": {"method": "r²SCAN", "program": "our DFT code", "energy_above_hull_meV_per_atom": 0, "magnetic_order": "ferromagnetic", "kind_of_order_is_decided_in_this_method": false}, "notes_on_the_results": {"notes": ["At Ca1, Ca2, Ca3, Ca4, Ca5, Ca6, Ca7 and Ca8, a coarser mesh of k-points may change the gradient by up to a quarter, or by 0.04 × 10²¹ V/m² where it is small.", "Where the asymmetry is near 1, Vzz's sign and axis say little.", "The remaining notes are on the crystal's structure and ground state.", "An estimate puts this formula's other structure higher. It rests on a stored DFT result in VASP's r²SCAN, shifted by a fit to the scale of our DFT code's r²SCAN. Only the shift depends on a structure that a learned potential relaxed.", "The magnetic order is undecided, since no order with opposed spins was tried.", "We don't give the ground state's band gap, which is in doubt."]}, "run_times": {"this_property": ["Our DFT code, r²SCAN single point with electric field gradients (22 atoms, 294 k-points, spin-polarised): 17 min on 16 vCPUs (Intel Xeon).", "Our DFT code, r²SCAN single point with electric field gradients on a coarser k-mesh as a check (22 atoms, 150 k-points, spin-polarised): 5.5 min on 16 vCPUs (Intel Xeon).", "Together these used 6.0 vCPU-hours."]}}